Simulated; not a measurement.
{"formula": "Fe2VSe3", "space_group": "P2_1/m", "property": "relaxed structure and formation energy", "method": {"name": "r²SCAN+rVV10", "program": "dft", "known_error": "On layered crystals in our tests, it missed measured formation enthalpies by 0.08 eV per atom and volumes by 1.9% on average. Its competing phases and elements may have used any of our builds. Put on one zero, their energies agreed within 0.13 meV per atom in nine of ten, but about one magnetic run in fifty ended in another state."}, "notes": ["A learned potential took the relaxation's first steps, and DFT finished it. No distortion of lower symmetry was looked for, except any that an order of spins or orbitals brings, so the crystal may be unstable against one.", "The hull is built from a list of measured and predicted phases of these elements, in the same method. Most of those were relaxed by a learned potential and then loosely by DFT, which in a few left the potential's cell as it was.", "In our tests the cohesive energies of 22 transition metals missed by 0.4 eV per atom on average, and a compound carries its elements' errors in proportion.", "A label such as Fe1 counts that element's sites, in the structure's order.", "The formation energy is relative to ferromagnetic bcc Fe, bcc V and trigonal Se.", "Our list of phases has no other structure of this formula, so none was compared.", "Its gap is called direct or indirect in the zone of the magnetic cell, which is twice as large as the crystal's primitive cell and folds its bands.", "r²SCAN's large moments can open a gap in a chalcogenide or pnictide of Fe, Co or Ni that is really a metal, as FeSe is, though a real gap may also be over twice as wide.", "r²SCAN+rVV10 can choose the wrong magnetic order, or give one to a crystal that really has none.", "r²SCAN puts the magnetic metals Cr, Fe and Co too low in energy beside many of their compounds, so this crystal's energy above the hull may be too high."], "caution": "Some of these results are doubtful; see the notes after them.", "structure": {"cell": {"a": 7.163, "b": 3.6, "c": 9.548, "beta": 100.42}, "sites": [["Fe", "2e", 0.0542, 0.25, 0.435], ["Fe", "2e", 0.616, 0.25, 0.0899], ["V", "2e", 0.2272, 0.25, 0.7106], ["Se", "2e", 0.5701, 0.25, 0.8323], ["Se", "2e", 0.7122, 0.25, 0.4768], ["Se", "2e", 0.9476, 0.25, 0.1756]], "relaxed_in": "r²SCAN+rVV10", "before_relaxation": {"source": "a calculated one from the Alexandria database", "space_group": "P2_1/m", "cell": {"a": 7.494, "b": 3.408, "c": 9.968, "beta": 106.17}, "sites": [["Fe", "2e", 0.0435, 0.25, 0.4316], ["Fe", "2e", 0.5961, 0.25, 0.0844], ["V", "2e", 0.238, 0.25, 0.7125], ["Se", "2e", 0.5748, 0.25, 0.8318], ["Se", "2e", 0.7176, 0.25, 0.4731], ["Se", "2e", 0.9266, 0.25, 0.1791]]}}, "values": {"formation_energy_eV_per_atom": -0.581, "energy_above_hull_meV_per_atom": 41, "cohesive_energy_eV_per_atom": 4.4, "band_gap_eV": 0.23, "gap_is_direct": true, "least_direct_gap_eV": 0.23, "density_g_per_cm3": 5.48, "volume_Å3_per_atom": 20.18, "magnetic_order": "antiferromagnetic", "kind_of_order_is_decided_in_this_method": true, "net_moment_μB_per_formula_unit": 0.0, "dimensions_of_bonding": 2, "is_polar": false, "nearest_neighbours_Å": {"Fe–Se": 2.37, "Fe–Fe": 2.39, "V–Se": 2.52}, "neighbours": {"Fe1": "2 Fe at 2.39 Å, 4 Se (1 at 2.46, 2 at 2.50 and 1 at 2.55 Å) and 3 V (1 at 2.70 and 2 at 2.87 Å)", "Fe2": "4 Se (1 at 2.37, 1 at 2.42 and 2 at 2.43 Å), 2 V at 2.71 Å and 2 Fe at 2.81 Å [FeSe₄ tetrahedron, angles 95 to 118°]", "V": "5 Se (1 at 2.52, 2 at 2.55 and 2 at 2.63 Å) and 5 Fe (1 at 2.70, 2 at 2.71 and 2 at 2.87 Å)", "Se1": "3 Fe (1 at 2.42 and 2 at 2.43 Å) and 1 V at 2.52 Å", "Se2": "3 Fe (2 at 2.50 and 1 at 2.55 Å) and 2 V at 2.63 Å", "Se3": "2 Fe at 2.37 and 2.46 Å and 2 V at 2.55 Å"}, "shortest_distances_of_other_pairs_Å": {"V–V": 3.6}, "lowest_mixture_of_other_formulas": [{"formula": "FeSe", "space_group": "P4/nmm", "share_of_atoms": 0.556, "formation_energy_eV_per_atom": -0.382, "structure_is_from": "the Materials Project"}, {"formula": "V3Se4", "space_group": "C2/m", "share_of_atoms": 0.389, "formation_energy_eV_per_atom": -1.055, "structure_is_from": "the Materials Project"}, {"formula": "Fe", "share_of_atoms": 0.056}], "energy_above_that_mixture_meV_per_atom": 41}, "notes_on_the_results": {"notes": ["Through its 4 Se, Fe1 shares edges with 2 Fe and 3 V, and corners with 3 Fe (Fe–Se–Fe 92 to 117°) and 2 V. Through its 4 Se, Fe2 shares edges with 2 Fe and 2 V, and corners with 3 Fe (Fe–Se–Fe 95 to 117°) and 1 V. Through its 5 Se, V shares edges with 5 Fe and 2 V, and corners with 3 Fe.", "The strongest bonds, judged by their lengths, form layers, and the shortest contact between those is Se–Se at 3.63 Å.", "Against the structure on which the magnetic orders were first compared, the lowest one's relaxation strains the crystal by up to 2.4% and shifts atoms by up to 0.13 Å."]}, "run_times": {"relaxation_and_ground_state": ["The learned potential PET-OMat, first guess at the structure, which DFT may not use (12 atoms): 8 s on 4 vCPUs (Intel Xeon).", "r²SCAN+rVV10 single point (12 atoms, 40 k-points, spin-polarised): 96 s on 4 vCPUs (AMD EPYC).", "r²SCAN+rVV10 single point, 4 runs (spin-polarised, light settings): from 33 s (12 atoms, 120 k-points) to 8.8 min (24 atoms, 72 k-points) on 16 vCPUs (AMD EPYC), summing to 19 min.", "r²SCAN+rVV10 relaxation, 7 runs (spin-polarised): from 33 s (12 atoms, 72 k-points, 8 steps) to 5.7 min (24 atoms, 100 k-points, 16 steps) on 16 vCPUs (AMD EPYC), summing to 12 min.", "r²SCAN+rVV10 single point, 48 runs (light settings): from 6 s (12 atoms, 140 k-points) to 50 s (24 atoms, 70 k-points, spin-polarised) on 16 vCPUs (AMD EPYC), summing to 16 min.", "r²SCAN+rVV10 single point with band energies, 2 runs (24 atoms, 80 k-points, spin-polarised): 50 s (bands at 36 k-points) and 84 s (bands at 112 k-points) on 16 vCPUs (AMD EPYC).", "Together these used 13 vCPU-hours."]}}